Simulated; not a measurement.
{"formula": "C5H4Cl2Cu3N3", "space_group": "P2_1/m", "property": "Seebeck coefficient against doping and temperature", "of": {"carriers": "holes"}, "method": {"name": "Boltzmann equation at a constant relaxation time, on HSE06's bands with spin–orbit coupling, as our own script fitted them to its levels and r²SCAN's", "program": "The DFT code and BoltzTraP2 26.3.1", "known_error": "In our tests on 16 doped crystals with gaps under 1 eV in r²SCAN, it missed 66 measured coefficients by 20 μV/K in the median, and nine in ten by under 70. Our checks add no k-points between the lines that a note describes, so a value can occasionally be off by several times what they show, above all where many bands cross near an edge, as in a supercell."}, "notes": ["Each mass is that of one parabolic band with as many holes and the same conductivity or Seebeck coefficient.", "The values without an axis are for grains of all orientations side by side. In so low a symmetry the axes are the conductivity's principal ones, which are found anew at each doping and temperature.", "While one sign of carrier conducts, the coefficient depends on how the relaxation time changes with energy, and not on its length. The second set of values has scattering in proportion to the density of states, which in doped crystals missed measurements by more, nearly always falling short, and sometimes had the wrong sign.", "The highest power factor is sought among the dopings of 10¹⁷ to 10²¹ per cm³ that give the coefficient the carriers' own sign, and leave the Fermi level within 0.5 eV of the gap.", "Doping only moves the Fermi level in the static crystal's bands, which is crude at 10²¹ per cm³. Phonon drag and polarons are left out, and whether the crystal can be so doped or so heated isn't calculated.", "The remaining notes are on the crystal's structure and ground state.", "r²SCAN binds monovalent Cu in halides too weakly against divalent Cu and the metal, by 0.3 to 0.5 eV for each Cu atom in our tests against measurement. So it makes the real CuCl, CuBr and CuI unstable, and halides with less Cu too stable.", "r²SCAN+rVV10 puts Cu's and Ag's filled d levels too high, so such a compound's gap is typically 0.6 to 1.1 eV too narrow, and can close."], "caution": "Some of these results are doubtful; see the notes after them.", "structure": {"cell": {"a": 3.521, "b": 16.795, "c": 6.963, "beta": 90.99}, "sites": [["Cu", "2e", 0.108, 0.25, 0.372], ["Cu", "4f", 0.4373, 0.1767, 0.758], ["C", "2e", 0.3449, 0.25, 0.9609], ["C", "4f", 0.3812, 0.0024, 0.8171], ["C", "4f", 0.4187, 0.5693, 0.9138], ["N", "2e", 0.2825, 0.25, 0.1271], ["N", "4f", 0.4615, 0.072, 0.9027], ["H", "4f", 0.2836, 0.0042, 0.6686], ["H", "4f", 0.355, 0.6254, 0.8435], ["Cl", "4f", 0.0923, 0.6422, 0.4621]], "relaxed_in": "r²SCAN+rVV10", "starting_structure": "a measured one from the Crystallography Open Database"}, "values": {"net_doping_per_cm3": [1e+18, 1e+19, 1e+20, 1e+21], "seebeck_coefficient_microvolt_per_K": {"300 K": [758, 560, 362, 164], "600 K": [786, 587, 388, 184], "900 K": [797, 598, 399, 195]}, "seebeck_coefficient_with_scattering_by_density_of_states_microvolt_per_K": {"300 K": [726, 527, 330, 142], "600 K": [778, 580, 381, 180], "900 K": [798, 599, 401, 199]}, "seebeck_coefficient_by_axis_microvolt_per_K": {"best conducting": {"300 K": [765, 567, 368, 168], "600 K": [787, 588, 390, 184], "900 K": [796, 597, 398, 193]}, "second": {"300 K": [null, null, null, null], "600 K": [null, null, null, null], "900 K": [null, null, null, null]}, "third": {"300 K": [782, 583, 384, 177], "600 K": [795, 597, 398, 193], "900 K": [821, 623, 424, 224]}}, "conductivity_over_relaxation_time_1e18_per_ohm_m_s": {"300 K": [0.0035, 0.035, 0.35, 3.1], "600 K": [0.0022, 0.022, 0.22, 2.0], "900 K": [0.0016, 0.016, 0.16, 1.4]}, "conductivity_over_relaxation_time_by_axis_1e18_per_ohm_m_s": {"best conducting": {"300 K": [0.0083, 0.082, 0.82, 7.6], "600 K": [0.0054, 0.054, 0.53, 4.9], "900 K": [0.0038, 0.038, 0.38, 3.5]}, "second": {"300 K": [null, null, null, null], "600 K": [null, null, null, null], "900 K": [null, null, null, null]}, "third": {"300 K": [0.00056, 0.0056, 0.056, 0.55], "600 K": [0.00039, 0.0039, 0.039, 0.36], "900 K": [0.0003, 0.003, 0.03, 0.28]}}, "fermi_level_below_the_valence_band_top_eV": {"300 K": [-0.18, -0.12, -0.06, 0.01], "600 K": [-0.4, -0.28, -0.16, -0.03], "900 K": [-0.63, -0.45, -0.27, -0.09]}, "conductivity_mass_in_electron_masses": {"300 K": [8.0, 8.0, 8.1, 9.0], "600 K": [13, 13, 13, 14], "900 K": [18, 18, 18, 20]}, "seebeck_mass_in_electron_masses": {"300 K": [7.8, 7.8, 7.7, 6.9], "600 K": [4.8, 4.8, 4.7, 4.2], "900 K": [3.5, 3.5, 3.5, 3.1]}, "highest_power_factor_over_relaxation_time_1e10_W_per_m_K2_s": {"300 K": 8.6, "600 K": 6.9, "900 K": 5.5}, "doping_at_that_power_factor_per_cm3": {"300 K": 7e+20, "600 K": 8e+20, "900 K": 9e+20}, "seebeck_coefficient_at_that_power_factor_microvolt_per_K": {"300 K": 190, "600 K": 202, "900 K": 202}, "gap_of_these_bands_eV": 2.11}, "ground_state": {"method": "r²SCAN+rVV10", "program": "dft", "energy_above_hull_meV_per_atom": 220, "magnetic_order": "none"}, "notes_on_the_results": {"notes": ["The holes are so heavy that they may hop rather than move in bands, which the calculation assumes.", "The bands are r²SCAN's, corrected by a fit to HSE06's own levels at 38 k-points. Near the edges the fit misses a point that is left out of it by about 2 meV, on average.", "The bands have a gap of 2.11 eV, against a gap of 0.90 eV in r²SCAN with spin–orbit coupling.", "The sums count the calculated bands' states within 1.2 eV of the band edges, with BoltzTraP2's limit on the Fermi function's argument (fd._FD_XMAX) set to 60. For the second set, our script finds the mean squared velocity at each energy in bins of 0.005 meV, on up to eight randomly shifted k-meshes.", "BoltzTraP2 interpolated the bands from 324 k-points that symmetry leaves distinct, and misses further points near the edges by about 1 meV. The crystal's lattice planes lie up to 16.8 Å apart, so each k-point near a band edge was put on a line of 16 across the zone, at right angles to those planes. As a check, the sums were repeated with lines of half as many, and with a Fourier series that is smoother from one line to the next, each time with other random shifts. That changes the given tables of Seebeck coefficients and conductivities by 2% or less, with a coefficient's size taken as at least 86 μV/K and at most 500. Any that it changes by over 5%, or doesn't give, is null, as is an axis's coefficient wherever its conductivity is. So is any mass or power factor that rests on one, or itself changes by over 10%, or whose best doping isn't settled.", "The remaining notes are on the crystal's structure and ground state.", "Its volume ends 5% smaller than in the measured structure from which it began."]}, "run_times": {"this_property": ["r²SCAN single point (34 atoms, 24 k-points): 20 s on 4 vCPUs (AMD EPYC).", "r²SCAN single point (34 atoms, 108 k-points): 17 s on 16 vCPUs (AMD EPYC).", "r²SCAN single point with band energies, 3 runs (34 atoms, 72 k-points): from 12 s (bands at 11 k-points) to 34 s (bands at 143 k-points) on 16 vCPUs (AMD EPYC), summing to 66 s.", "r²SCAN+SOC single point with band energies, 3 runs (34 atoms, 48 k-points): from 17 s (bands at 8 k-points) to 1.7 min (bands at 42 k-points) on 16 vCPUs, summing to 3.4 min.", "Gaussian-process model of a hybrid's correction to the bands, 3 runs: 1 s each on 4 vCPUs (AMD EPYC), summing to 3 s.", "HSE06+SOC single point with band energies, 5 runs (34 atoms, 15 k-points, bands at 6 k-points, light settings): 1.9 to 3.0 min each on 32 vCPUs (Intel Xeon), summing to 12 min.", "r²SCAN+SOC single point with band energies, 4 runs (34 atoms, 48 k-points): from 90 s (bands at 66 k-points) to 1.8 min (bands at 67 k-points) on 16 vCPUs (Intel Xeon), summing to 6.5 min.", "BoltzTraP2, band interpolation and Boltzmann transport, 3 runs (34 atoms, 18 bands): from 16 s (180 irreducible k-points) to 39 s (324 irreducible k-points) on 4 vCPUs (Intel Xeon), summing to 90 s.", "Together these used 9.6 vCPU-hours."]}}